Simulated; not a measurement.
{"material": "amorphous SiO₂/largely crystalline HfO₂ with an oxide layer of 50% Pr and 50% W", "family": "dipole layers between amorphous silica and largely crystalline hafnia", "design": {"dopant": "Pr", "codopant": "W", "share": 50}, "added_cations_1e14_per_cm2": {"Pr": 3.63, "W": 3.63}, "method": "Learned potentials made this structure. NEP89 quenched the two films, and PET-MAD relaxed them, and then, with every mass set to 25 u, melted the middle of the stack at 5000 K, held it at 3200 K for 4.5 ps, cooled it to 1400 K in 9 ps and then to 100 K, and relaxed it. r²SCAN in our DFT code at 500 eV (PAW, Γ point, dipole correction) then relaxed it for up to 12 steps, towards 0.12 eV/Å. Atoms tagged 0 stayed where the potentials put them, and those tagged 2 moved as one body. The undoped stacks' and crystalline oxides' values were calculated beforehand in our DFT code, with the same PAW files. A threshold shift is the vacuum step of a blank, which is the same stack with a layer of HfO₂, less this stack's. The learned potential is poor for open 4f shells, so it melted La in place of Pr, and only the DFT relaxation tells the two apart. There Pr is trivalent, with its 4f electrons held in the core, so their levels are left out of the gap.", "check_against_measurements": "This method missed its check: for six elements, differences between mean shifts were 0.32 V off, where 0.25 was allowed and predicting no change gives 0.44. That supports a large change's direction, and not its size. The other quantities are unchecked. No measured shift was compared for Pr. No measured shift was compared for W.", "limits": "There is no silicon channel, gate metal or fixed charge, and the layer was put at the interface by hand. The potentials have no explicit long-range electrostatics. PET-MAD's energies favour large dipoles more than r²SCAN's do, so it probably exaggerates differences between layers. The slab's free faces can set its gap. The melt's height is fixed by an assumed volume for each oxide, which the added thickness mostly repeats.", "note": "This is one small glass. Its step scatters from glass to glass by 0.6 to 1.2 V, depending on the layer, so only the mean of many is a prediction. A state's shares are as our DFT code divides it among the atoms, and another division would give other shares.", "caution": "Some of these results are doubtful; see the notes after them.", "zero_of_the_shifts": "The blank only adds HfO₂ to HfO₂, which should shift nothing, yet its vacuum step lies 0.26 ± 0.05 V from that of the stack with no layer, for an unknown cause. So the zero of these shifts is unsure by about that much, and those from the blank were mostly more negative than the measured ones.", "threshold_shift_of_all_cells_V": {"mean": -0.408, "standard_error": 0.081, "cells": 127, "mean_from_the_stack_with_no_layer": -0.145}, "r2SCAN": {"vacuum_step_hafnia_less_silica_eV": 1.462, "slab_gap_eV": 2.595, "highest_filled_state_shares": {"O": 0.95, "Si": 0.0, "Hf": 0.05, "Pr": 0.0, "W": 0.0}, "lowest_empty_state_shares": {"O": 0.68, "Si": 0.28, "Hf": 0.0, "Pr": 0.04, "W": 0.0}, "threshold_shift_V": -3.461, "largest_force_left_eV_per_angstrom": 0.117, "dopants": {"Pr": {"effective_coordination_number": 4.4, "oxygen_bond_angstrom": 2.334, "share_of_its_oxygens_on_Si": 0.47, "share_of_its_oxygens_on_Hf": 0.35}, "W": {"effective_coordination_number": 4.57, "oxygen_bond_angstrom": 1.841, "share_of_its_oxygens_on_Si": 0.1, "share_of_its_oxygens_on_Hf": 0.6}}, "Si_O_Si_bridges": 42, "oxygens_on_one_Si": 11, "O_O_bonds": 0}, "HSE06_on_that_structure": {"vacuum_step_hafnia_less_silica_eV": 1.448, "slab_gap_eV": 3.545}, "structure_from_the_learned_potentials": {"cell_angstrom": [10.5, 10.5, 30.0], "elements": "O O O O Si O O Si O O O Si O O Si O O Si O O O O O O O O O O Si O Si O Si O O Si O Si O O O O Si O Si O O Si O O Si Si Si O O Si O O O O O Si Si O Si Si O Si Si Si O O O O O O O O O O O Hf Hf O Hf Hf O O O O O O O O O O O O O Hf O Hf O Hf O O O Hf O O O O Hf O O O O O Hf O Hf O Hf Hf Hf Hf Hf Hf Hf Hf O O O Hf Hf O O Hf O O O Hf O Hf O Pr O O O W O Pr O O W O O O O W O O O O O Pr Pr O O W", "tags": "10111101010011110011001101001001100010001001010101010111000000010100100111211111222121211122212122222212121112221111221211211111212212222222111211111111111111111111111111", "positions_angstrom": [[1.449, 2.123, 9.631], [8.316, 8.392, 5.385], [7.484, 2.054, 11.34], [3.072, 3.232, 17.38], [3.848, 4.368, 16.458], [10.47, 6.279, 12.832], [6.318, 6.711, 5.206], [4.107, 2.035, 11.643], [1.421, 1.264, 5.46], [4.314, 1.513, 10.038], [6.534, 1.057, 5.885], [5.37, 5.598, 5.898], [4.785, 1.039, 12.644], [6.753, 4.465, 10.468], [10.249, 9.033, 10.372], [2.515, 2.217, 12.0], [9.181, 1.003, 5.526], [1.27, 0.757, 8.757], [10.232, 9.346, 11.964], [0.057, 1.588, 11.915], [0.269, 9.429, 5.661], [5.67, 9.144, 5.693], [0.889, 7.945, 9.972], [3.283, 7.406, 9.052], [2.613, 5.385, 7.501], [8.773, 4.319, 12.162], [7.86, 4.992, 8.062], [8.038, 2.604, 7.243], [7.984, 3.502, 10.955], [3.978, 0.631, 5.661], [2.709, 4.539, 6.117], [9.583, 5.916, 10.224], [5.221, 4.822, 10.81], [3.137, 3.019, 6.414], [5.168, 0.045, 7.958], [8.206, 8.943, 8.285], [0.475, 10.332, 9.769], [0.126, 0.5, 6.044], [1.202, 4.577, 5.524], [2.591, 0.856, 7.83], [2.994, 9.781, 9.605], [9.595, 8.329, 7.706], [6.825, 8.054, 5.967], [4.352, 5.034, 9.452], [2.78, 1.459, 6.329], [9.072, 3.51, 9.703], [8.992, 4.563, 5.723], [10.067, 5.23, 11.697], [10.44, 6.802, 5.732], [9.038, 0.361, 13.677], [10.389, 5.257, 6.205], [2.499, 8.243, 10.189], [3.793, 6.082, 8.342], [2.839, 8.181, 11.703], [0.787, 4.129, 11.372], [10.397, 0.258, 12.887], [3.939, 5.173, 5.229], [8.042, 10.459, 7.719], [7.034, 8.044, 7.596], [0.086, 0.824, 7.656], [4.993, 6.322, 7.298], [9.786, 8.22, 6.091], [7.77, 4.099, 6.712], [8.649, 8.939, 9.875], [9.235, 4.966, 8.932], [3.995, 0.362, 9.015], [6.305, 4.276, 6.054], [5.329, 0.082, 6.335], [1.13, 2.558, 11.188], [7.97, 1.132, 6.608], [10.423, 5.112, 7.84], [4.653, 3.549, 11.673], [8.638, 9.022, 19.622], [7.443, 0.121, 17.207], [5.744, 7.046, 24.74], [10.086, 7.018, 21.104], [2.141, 0.794, 16.837], [4.38, 3.428, 21.171], [0.013, 0.612, 18.991], [6.239, 9.625, 14.766], [8.507, 1.795, 22.978], [1.787, 8.792, 24.366], [4.373, 0.043, 23.267], [5.431, 4.233, 16.659], [9.621, 3.545, 23.267], [5.912, 5.585, 20.596], [5.785, 5.29, 22.784], [1.753, 3.618, 21.044], [6.776, 3.634, 20.26], [8.42, 2.529, 18.273], [8.186, 7.041, 24.792], [2.935, 0.043, 24.791], [3.258, 5.293, 22.978], [2.606, 1.725, 19.502], [0.494, 7.045, 24.738], [5.817, 8.654, 19.375], [5.744, 3.542, 24.742], [0.537, 8.791, 22.781], [2.935, 3.542, 24.794], [1.786, 5.292, 24.366], [8.186, 0.042, 24.79], [7.039, 8.792, 24.367], [4.634, 5.013, 19.161], [1.787, 1.79, 24.366], [8.421, 7.389, 17.023], [0.535, 5.293, 22.78], [6.412, 6.027, 14.47], [6.858, 9.062, 20.872], [7.334, 7.068, 20.872], [3.258, 1.794, 22.978], [8.509, 8.792, 22.977], [8.506, 5.294, 22.976], [0.596, 1.899, 20.593], [1.293, 7.695, 16.109], [8.265, 4.397, 16.738], [7.3, 0.63, 20.398], [8.186, 3.544, 24.794], [5.785, 1.785, 22.784], [6.721, 3.912, 18.155], [0.534, 1.784, 22.782], [3.07, 3.894, 19.544], [9.946, 0.168, 21.258], [7.038, 1.791, 24.368], [0.2, 8.917, 20.509], [8.556, 7.006, 18.923], [0.295, 5.066, 20.606], [3.882, 8.728, 20.04], [8.589, 0.566, 18.852], [4.372, 3.544, 23.27], [5.713, 1.925, 20.667], [2.935, 7.042, 24.792], [5.786, 8.79, 22.784], [1.815, 5.512, 19.296], [9.623, 0.044, 23.265], [7.038, 5.292, 24.368], [3.258, 8.793, 22.977], [0.495, 3.545, 24.736], [4.373, 7.045, 23.267], [5.745, 0.044, 24.74], [0.494, 0.043, 24.738], [4.624, 1.11, 16.245], [4.69, 5.627, 13.779], [9.756, 3.349, 21.154], [9.623, 7.043, 23.265], [3.031, 5.713, 16.834], [2.002, 2.0, 14.959], [3.978, 10.105, 18.422], [2.05, 9.4, 20.45], [0.337, 5.312, 16.937], [9.957, 3.801, 17.451], [3.524, 7.029, 14.21], [7.028, 0.359, 12.672], [0.074, 2.798, 16.085], [9.454, 5.2, 19.093], [1.688, 6.866, 17.627], [0.301, 7.651, 18.675], [2.968, 7.799, 18.423], [0.491, 3.184, 18.826], [6.925, 5.789, 18.746], [6.298, 0.485, 15.86], [5.024, 6.011, 11.847], [3.598, 4.065, 14.841], [4.777, 10.442, 21.11], [6.932, 1.703, 14.794], [5.152, 2.141, 18.685], [1.63, 7.944, 13.661], [8.431, 6.193, 15.247], [4.444, 7.058, 21.133], [1.215, 0.063, 13.802], [3.476, 1.193, 17.964]]}, "structure_after_r2SCAN": {"cell_angstrom": [10.5, 10.5, 30.0], "elements": "O O O O Si O O Si O O O Si O O Si O O Si O O O O O O O O O O Si O Si O Si O O Si O Si O O O O Si O Si O O Si O O Si Si Si O O Si O O O O O Si Si O Si Si O Si Si Si O O O O O O O O O O O Hf Hf O Hf Hf O O O O O O O O O O O O O Hf O Hf O Hf O O O Hf O O O O Hf O O O O O Hf O Hf O Hf Hf Hf Hf Hf Hf Hf Hf O O O Hf Hf O O Hf O O O Hf O Hf O Pr O O O W O Pr O O W O O O O W O O O O O Pr Pr O O W", "tags": "10111101010011110011001101001001100010001001010101010111000000010100100111211111222121211122212122222212121112221111221211211111212212222222111211111111111111111111111111", "positions_angstrom": [[1.424, 2.088, 9.656], [8.316, 8.392, 5.385], [7.594, 1.77, 11.059], [2.994, 2.715, 17.042], [3.788, 3.911, 16.2], [10.32, 6.066, 12.904], [6.318, 6.711, 5.206], [4.116, 2.003, 11.595], [1.421, 1.264, 5.46], [4.27, 1.619, 9.938], [6.534, 1.057, 5.885], [5.37, 5.598, 5.898], [4.858, 0.913, 12.421], [6.699, 4.158, 10.286], [10.292, 8.932, 10.286], [2.532, 2.107, 11.998], [9.181, 1.003, 5.526], [1.27, 0.757, 8.757], [10.301, 9.118, 11.875], [0.097, 1.394, 11.952], [0.269, 9.429, 5.661], [5.67, 9.144, 5.693], [0.938, 7.884, 9.796], [3.364, 7.45, 8.996], [2.613, 5.385, 7.501], [8.674, 4.104, 12.052], [7.86, 4.992, 8.062], [8.038, 2.604, 7.243], [7.982, 3.273, 10.792], [3.978, 0.631, 5.661], [2.709, 4.539, 6.117], [9.566, 5.847, 10.266], [5.26, 4.734, 10.722], [3.137, 3.019, 6.414], [5.168, 0.045, 7.958], [8.206, 8.943, 8.285], [0.493, 10.264, 9.72], [0.126, 0.5, 6.044], [1.202, 4.577, 5.524], [2.591, 0.856, 7.83], [3.028, 9.792, 9.613], [9.595, 8.329, 7.706], [6.825, 8.054, 5.967], [4.324, 4.985, 9.408], [2.78, 1.459, 6.329], [9.119, 3.46, 9.593], [8.992, 4.563, 5.723], [9.974, 5.054, 11.721], [10.44, 6.802, 5.732], [9.019, 0.032, 13.573], [10.389, 5.257, 6.205], [2.523, 8.222, 10.142], [3.793, 6.082, 8.342], [2.82, 8.102, 11.647], [0.723, 3.983, 11.427], [10.411, -0.003, 12.849], [3.939, 5.173, 5.229], [8.042, 10.459, 7.719], [7.034, 8.044, 7.596], [0.086, 0.824, 7.656], [4.993, 6.322, 7.298], [9.786, 8.22, 6.091], [7.77, 4.099, 6.712], [8.652, 8.901, 9.858], [9.235, 4.966, 8.932], [3.992, 0.388, 9.009], [6.305, 4.276, 6.054], [5.329, 0.082, 6.335], [1.115, 2.426, 11.245], [7.97, 1.132, 6.608], [10.423, 5.112, 7.84], [4.606, 3.551, 11.694], [8.561, 8.523, 19.372], [7.278, -0.357, 16.886], [5.65, 6.515, 24.452], [9.968, 6.479, 20.808], [2.059, 0.256, 16.609], [4.276, 2.889, 20.877], [-0.106, 0.136, 18.693], [6.124, 9.293, 14.356], [8.412, 1.264, 22.689], [1.692, 8.261, 24.078], [4.279, -0.488, 22.978], [5.368, 3.754, 16.362], [9.526, 3.014, 22.978], [5.818, 5.086, 20.322], [5.69, 4.759, 22.496], [1.668, 3.095, 20.756], [6.679, 3.122, 19.996], [8.329, 2.028, 17.988], [8.092, 6.51, 24.504], [2.84, -0.488, 24.502], [3.163, 4.762, 22.69], [2.532, 1.199, 19.224], [0.399, 6.514, 24.45], [5.737, 8.104, 19.128], [5.65, 3.011, 24.453], [0.442, 8.26, 22.493], [2.84, 3.011, 24.506], [1.692, 4.761, 24.078], [8.091, -0.489, 24.502], [6.944, 8.261, 24.079], [4.58, 4.444, 18.852], [1.692, 1.26, 24.078], [8.377, 6.989, 16.859], [0.44, 4.762, 22.492], [6.427, 5.673, 14.319], [6.777, 8.566, 20.608], [7.235, 6.56, 20.632], [3.163, 1.263, 22.689], [8.414, 8.261, 22.689], [8.412, 4.763, 22.688], [0.505, 1.366, 20.313], [1.164, 7.207, 15.887], [8.17, 3.929, 16.484], [7.212, 0.129, 20.074], [8.091, 3.013, 24.505], [5.69, 1.254, 22.496], [6.615, 3.423, 17.894], [0.44, 1.253, 22.494], [2.992, 3.363, 19.265], [9.868, -0.355, 20.973], [6.943, 1.26, 24.08], [0.114, 8.392, 20.256], [8.462, 6.494, 18.723], [0.21, 4.528, 20.336], [3.797, 8.213, 19.782], [8.489, 0.038, 18.526], [4.277, 3.013, 22.982], [5.644, 1.413, 20.389], [2.84, 6.511, 24.503], [5.691, 8.26, 22.495], [1.732, 4.985, 19.008], [9.529, -0.487, 22.977], [6.943, 4.762, 24.08], [3.163, 8.262, 22.688], [0.4, 3.014, 24.448], [4.278, 6.514, 22.979], [5.65, -0.487, 24.451], [0.399, -0.488, 24.45], [4.479, 0.666, 15.91], [4.734, 5.276, 13.599], [9.67, 2.821, 20.857], [9.528, 6.512, 22.976], [2.951, 5.228, 16.59], [1.992, 1.71, 14.865], [3.951, 9.574, 18.129], [1.958, 8.911, 20.141], [0.224, 4.849, 16.665], [9.845, 3.324, 17.211], [3.509, 6.628, 14.029], [7.05, 0.107, 12.49], [-0.027, 2.374, 15.798], [9.37, 4.667, 18.813], [1.592, 6.346, 17.407], [0.237, 7.137, 18.449], [2.884, 7.294, 18.158], [0.415, 2.669, 18.532], [6.845, 5.286, 18.496], [6.168, 0.084, 15.545], [5.23, 5.958, 11.717], [3.537, 3.657, 14.576], [4.696, 9.916, 20.822], [6.856, 1.356, 14.566], [5.071, 1.628, 18.387], [1.631, 7.692, 13.641], [8.513, 5.769, 15.089], [4.317, 6.514, 20.838], [1.237, -0.266, 13.714], [3.408, 0.656, 17.706]]}, "notes_on_the_results": {"known_limit": "Where our DFT code holds a lanthanide's 4f shell in the core, it uses pslibrary's PAW files with an added f projector. That projector was set by agreement with VASP, so a repeat in VASP isn't wholly independent. "}, "run_times": ["melt and quench of 2 cells with the learned potential PET-MAD, 64 runs (170 atoms): 2,576 to 5,684 s each on 4 vCPUs (AMD EPYC, Intel Xeon).", "r²SCAN relaxation in our DFT code, 128 runs (170 atoms): 158 to 1,750 s each on 16 vCPUs (AMD EPYC, Intel Xeon).", "HSE06 single point in our DFT code, 4 runs (170 atoms): 580 to 999 s each on 16 vCPUs (AMD EPYC, Intel Xeon)."]}